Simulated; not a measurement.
{"formula": "Nd2W3O12", "space_group": "C2/c", "property": "relaxed structure and formation energy", "method": {"name": "r²SCAN", "program": "our DFT code", "known_error": "On compounds of trivalent lanthanides with 4f in the core in our tests, it missed measured volumes by 1.5% and five formation enthalpies by 0.1 eV per atom on average. Its competing phases and elements may have used one too. Put on one zero, their energies agreed within 0.13 meV per atom in nine of ten, but about one magnetic run in fifty ended in another state."}, "notes": ["A learned potential took the relaxation's first steps, and DFT finished it. No distortion of lower symmetry was looked for, except any that an order of spins or orbitals brings, so the crystal may be unstable against one.", "The values with spin–orbit coupling rest on a further run, with no atom moved. All the others leave it out. In our tests on six compounds, our DFT code and VASP differed by 0.01 eV per atom on average in the coupling's effect on the formation energy.", "The hull is built from a list of measured and predicted phases of these elements, in the same method. Most of those were relaxed by a learned potential and then loosely by DFT, which in a few left the potential's cell as it was.", "A label such as W1 counts that element's sites, in the structure's order.", "The formation energy is relative to double hcp Nd, bcc W and O₂ molecules.", "Our list of phases has no other structure of this formula, so none was compared.", "Nd is calculated as trivalent, with its 4f electrons held in the core, so their moment and levels are left out. Its PAW file is pslibrary's, regenerated with an added f projector that was set by agreement with VASP.", "Holding 4f in the core leaves false steps in formation energy from one lanthanide to the next. In our tests against measurement, and relative to La₂O₃, the sesquioxides in plain r²SCAN are bound too weakly by 0.4 eV for each Pr, 0.25 for Nd and 0.1 for Sm, and too strongly by up to 0.1 for Tb to Er and 0.2 for Tm. Gd's and Lu's, with 4f in the valence, are 0.15 and 0.2 too weak on that scale. The steps are smaller in alloys. The energy above the hull mostly cancels these steps. A frozen 4f shell overstates the lanthanides' contraction. In our r²SCAN tests against measured cells, insulators' volumes were typically 2% too large with Pr or Nd and 1 to 2% too small with Dy to Tm, against 0.5% too large with Y, La or Lu.", "The gap in r²SCAN is usually too narrow, but the 4f levels that are left out, above all Pr's and Tb's, can really lie inside a wide gap, and make the real one narrower still.", "Its values with spin–orbit coupling are our DFT code's without it, plus the changes that VASP finds in r²SCAN, since our DFT code can't add it with our PAW files that hold 4f electrons in the core."], "values": {"formation_energy_eV_per_atom": -2.842, "energy_above_hull_meV_per_atom": 0, "band_gap_eV": 4.21, "gap_is_direct": false, "least_direct_gap_eV": 4.28, "density_g_per_cm3": 6.91, "volume_Å3_per_atom": 14.58, "magnetic_order_without_4f_moments": "none", "formation_energy_with_spin_orbit_eV_per_atom": -2.821, "band_gap_with_spin_orbit_eV": 4.16, "least_direct_gap_with_spin_orbit_eV": 4.23, "dimensions_of_bonding": 3, "is_polar": false, "nearest_neighbours_Å": {"W–O": 1.75, "Nd–O": 2.39}, "neighbours": {"Nd": "8 O at 2.39 to 2.51 Å", "W1": "4 O (2 at 1.76 and 2 at 1.81 Å) [WO₄ tetrahedron, angles 105 to 120°]", "W2": "5 O (4 at 1.75 to 1.88 and 1 at 2.15 Å) [distorted WO₅ square pyramid]", "O1 and O2": "1 W at 1.81 to 1.84 Å and 2 Nd at 2.41 to 2.51 Å", "O3": "2 W at 1.88 and 2.15 Å (108° apart) and 1 Nd at 2.45 Å", "O4, O5 and O6": "1 W at 1.75 to 1.78 Å and 1 Nd at 2.39 to 2.48 Å"}, "shortest_distances_of_other_pairs_Å": {"W–W": 3.26, "Nd–W": 3.71, "Nd–Nd": 3.99}, "lowest_mixture_of_other_formulas": [{"formula": "Nd2W2O9", "space_group": "P2_1/c", "share_of_atoms": 0.765, "formation_energy_eV_per_atom": -2.993, "structure_is_from": "the Materials Project"}, {"formula": "WO3", "space_group": "Pbcn", "share_of_atoms": 0.235, "formation_energy_eV_per_atom": -2.313, "structure_is_from": "the Materials Project"}], "energy_above_that_mixture_meV_per_atom": -9}, "measured": ["Measured at an unlisted temperature: a = 7.759 Å, b = 11.597 Å, c = 11.516 Å and β = 109.56° (Weil et al., Acta Crystallographica E, 2009; COD 2222142). The relaxed volume is 1.5% larger. In the measured cell, the relaxed fractional coordinates put every atom within 0.02 Å of its measured place.", "Measured: density 7030 kg/m³.", "Measured: formation enthalpy -4580.6 kJ/mol.", "Measured: formation enthalpy -4580.6 kJ/mol, or -2.7926 eV/atom.", "Measured: volume 14.36 Å³/atom (293 K, diffraction)."], "structure": {"cell": {"a": 7.797, "b": 11.645, "c": 11.599, "beta": 109.7}, "sites": [["Nd", "8f", 0.1795, 0.1265, 0.0943], ["W", "4e", 0, 0.8822, 0.25], ["W", "8f", 0.1555, 0.3556, 0.5489], ["O", "8f", 0.0122, 0.0406, 0.888], ["O", "8f", 0.0696, 0.2993, 0.9605], ["O", "8f", 0.1155, 0.2129, 0.4245], ["O", "8f", 0.1383, 0.4641, 0.4414], ["O", "8f", 0.1935, 0.2058, 0.7807], ["O", "8f", 0.2221, 0.4261, 0.6938]], "relaxed_in": "r²SCAN", "before_relaxation": {"source": "a measured one from the Crystallography Open Database", "space_group": "C2/c", "cell": {"a": 7.759, "b": 11.597, "c": 11.516, "beta": 109.56}, "sites": [["Nd", "8f", 0.1783, 0.1268, 0.0945], ["W", "4e", 0, 0.8817, 0.25], ["W", "8f", 0.1546, 0.3556, 0.549], ["O", "8f", 0.0124, 0.0407, 0.8888], ["O", "8f", 0.0717, 0.3, 0.9608], ["O", "8f", 0.1154, 0.213, 0.4235], ["O", "8f", 0.137, 0.4634, 0.4404], ["O", "8f", 0.1944, 0.2058, 0.7795], ["O", "8f", 0.2205, 0.427, 0.6932]]}}, "notes_on_the_results": {"notes": ["Through its 8 O, Nd shares edges with 2 Nd and 1 W, and corners with 7 W. Through its 4 O, W1 shares corners with 6 Nd. Through its 5 O, W2 shares edges with 1 Nd and 1 W, and corners with 4 Nd.", "The relaxed crystal is itself among the listed phases, one from the Materials Project, and the Materials Project or the COD lists a sample in its space group.", "No moments survive from a start with parallel spins.", "The band gap is indirect, from the zone-boundary point k = (0, 1, 0) to Γ. The least direct gap lies at Γ. Here k is in the reciprocal axes of the conventional cell.", "In VASP's r²SCAN, the gap with spin–orbit coupling is 4.16 eV, against 4.21 eV without it."]}, "run_times": {"relaxation_and_ground_state": ["The learned potential PET-OMat, first guess at the structure, which DFT may not use (34 atoms): 20 s on 4 vCPUs (AMD EPYC).", "Our DFT code, r²SCAN single point, 2 runs (34 atoms): 13 s (18 k-points, spin-polarised) and 19 s (96 k-points) on 16 vCPUs (AMD EPYC).", "Our DFT code, r²SCAN relaxation (34 atoms, 18 k-points, 7 steps): 20 s on 16 vCPUs (AMD EPYC).", "Our DFT code, r²SCAN single point with band energies, 3 runs (34 atoms, 18 k-points): from 10 s (bands at 10 k-points) to 29 s (bands at 76 k-points) on 16 vCPUs (AMD EPYC), summing to 53 s."]}}